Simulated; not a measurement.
{"formula": "LiHoS2", "space_group": "R-3m", "property": "band gap", "method": {"name": "HSE06, without phonons or spin–orbit coupling", "program": "our DFT code", "known_error": "In our tests on six semiconductors with 4f electrons in the core, HSE06's gap was narrower than the measured one, mostly an edge of absorption, by 0.35 eV on average and by up to 0.6."}, "notes": ["HSE06's band edges were sought on its k-mesh, at points where the ground state's bands lie at or near their edges, and where its own levels pointed to a narrower gap. So a place that symmetry doesn't fix is usually taken from those bands, and is only rough.", "Real 4f levels can lie within the gap, and absorb light below it.", "Coordinates of k are in the reciprocal axes of the conventional cell.", "The remaining notes are on the crystal's structure and ground state.", "Ho is calculated as trivalent, with its 4f electrons held in the core, so their moment and levels are left out. Its PAW file is pslibrary's, regenerated with an added f projector that was set by agreement with VASP."], "caution": "The crystal's structure or ground state is in some doubt; see the notes after the results.", "values": {"band_gap_eV": 2.88, "gap_type": "indirect", "valence_top_at": "near k = (0.04, 0.03, 0)", "conduction_bottom_at": "zone-boundary point k = (0, 0.5, 1)", "least_direct_gap_eV": 4.01, "least_direct_gap_at": "zone-boundary point k = (0, 0.5, 1)"}, "structure": {"cell": {"a": 3.883, "c": 18.489}, "sites": [["Li", "3a", 0, 0, 0], ["Ho", "3b", 0, 0, 0.5], ["S", "6c", 0, 0, 0.2495]], "relaxed_in": "r²SCAN", "starting_structure": "a calculated one from the Materials Project"}, "ground_state": {"method": "r²SCAN", "program": "our DFT code", "energy_above_hull_meV_per_atom": 0, "band_gap_eV": 2.37, "magnetic_order_without_4f_moments": "none"}, "notes_on_the_results": {"notes": ["The remaining notes are on the crystal's structure and ground state.", "Learned potentials relaxed some other structures of this formula and put them higher, and DFT didn't calculate them, so one may still be lower."]}, "run_times": {"this_property": ["Our DFT code, HSE06 single point with band energies (4 atoms, 108 k-points, bands at 2 k-points): 18 s on 16 vCPUs (AMD EPYC)."]}}